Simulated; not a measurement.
{"formula": "Sc4Ag3Zn", "space_group": "P4/mmm", "property": "Bader charges", "method": {"name": "r²SCAN, with Bader's analysis of the density", "program": "our DFT code", "known_error": "In our tests on over 100 crystals, our DFT code's and VASP's mean charges of an element differed by 0.01 e in the median, and by about 0.3 e at most, in perchlorates, where our DFT code's match a calculation with all the electrons."}, "notes": ["Sites are numbered by element in the order of the structure's list, and are given only where an element's atoms differ by 0.05 e or more.", "A Bader charge is not an oxidation state: in a salt it's usually smaller, and in an alloy it also counts how the atoms share the space.", "Our own script averages the atoms' charges, and gives any maximum of the density on a bond between two like atoms of a non-metal or metalloid to those atoms.", "Electrons between the atoms, as in an electride, count as an atom's unless the density has a maximum there."], "structure": {"cell": {"a": 3.392, "c": 13.594}, "sites": [["Sc", "2g", 0, 0, 0.1266], ["Sc", "2g", 0, 0, 0.3808], ["Ag", "1c", 0.5, 0.5, 0], ["Ag", "2h", 0.5, 0.5, 0.255], ["Zn", "1d", 0.5, 0.5, 0.5]], "relaxed_in": "r²SCAN", "starting_structure": "a calculated one from the Alexandria database"}, "values": {"mean_charges_e": {"Sc": 1.52, "Ag": -1.55, "Zn": -1.44}, "charges_of_unlike_sites_e": {"Sc1": 1.55, "Sc2": 1.49}, "mean_basin_volumes_Å3": {"Sc": 12.2, "Ag": 27.6, "Zn": 24.8}}, "ground_state": {"method": "r²SCAN", "program": "our DFT code", "energy_above_hull_meV_per_atom": 0, "magnetic_order": "none"}, "run_times": {"this_property": ["Our DFT code, r²SCAN single point with Bader charges (8 atoms, 576 k-points): 29 s on 4 vCPUs (AMD EPYC)."]}}